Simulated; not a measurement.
{"formula": "HfSnSe3", "space_group": "P2_1/m", "property": "relaxed structure and formation energy", "method": {"name": "r²SCAN+rVV10", "program": "dft", "known_error": "On layered crystals in our tests, it missed measured formation enthalpies by 0.08 eV per atom and volumes by 1.9% on average. Its competing phases and elements may have used any of our builds. Put on one zero, their energies agreed within 0.13 meV per atom in nine of ten, but about one magnetic run in fifty ended in another state."}, "notes": ["A learned potential took the relaxation's first steps, and DFT finished it. No distortion of lower symmetry was looked for, except any that an order of spins or orbitals brings, so the crystal may be unstable against one.", "The values with spin–orbit coupling rest on a further run, with no atom moved. All the others leave it out.", "The hull is built from a list of measured and predicted phases of these elements, in the same method. Most of those were relaxed by a learned potential and then loosely by DFT, which in a few left the potential's cell as it was.", "In our tests the cohesive energies of 22 transition metals missed by 0.4 eV per atom on average, and a compound carries its elements' errors in proportion.", "A label such as Se1 counts that element's sites, in the structure's order.", "The formation energy is relative to hcp Hf, grey Sn and trigonal Se."], "caution": "Some of these results are doubtful; see the notes after them.", "values": {"formation_energy_eV_per_atom": -1.038, "energy_above_hull_meV_per_atom": 81, "cohesive_energy_eV_per_atom": 4.69, "band_gap_eV": 0.15, "gap_is_direct": false, "least_direct_gap_eV": 0.37, "density_g_per_cm3": 6.61, "volume_Å3_per_atom": 26.83, "magnetic_order": "none", "formation_energy_with_spin_orbit_eV_per_atom": -1.032, "band_gap_with_spin_orbit_eV": 0.15, "least_direct_gap_with_spin_orbit_eV": 0.37, "dimensions_of_bonding": 2, "is_polar": false, "nearest_neighbours_Å": {"Hf–Se": 2.63, "Sn–Se": 2.73}, "neighbours": {"Hf": "6 Se at 2.63 to 2.74 Å [HfSe₆ octahedron, angles 83 to 94°]", "Sn": "6 Se at 2.73 to 3.36 Å", "Se1": "2 Hf at 2.63 Å (93° apart) and 1 Sn at 2.91 Å", "Se2": "1 Hf at 2.65 Å and 2 Sn at 2.73 Å", "Se3": "3 Hf (2 at 2.73 and 1 at 2.74 Å) and 3 Sn (1 at 3.01 and 2 at 3.36 Å)"}, "shortest_distances_of_other_pairs_Å": {"Hf–Hf": 3.82, "Sn–Sn": 3.82}, "lowest_mixture_of_other_formulas": [{"formula": "HfSe2", "space_group": "P-3m1", "share_of_atoms": 0.6, "formation_energy_eV_per_atom": -1.545, "structure_is_from": "the Materials Project"}, {"formula": "SnSe", "space_group": "Pnma", "share_of_atoms": 0.4, "formation_energy_eV_per_atom": -0.478, "structure_is_from": "the Materials Project"}], "energy_above_that_mixture_meV_per_atom": 81}, "structure": {"cell": {"a": 7.398, "b": 3.824, "c": 9.493, "beta": 92.27}, "sites": [["Hf", "2e", 0.0688, 0.25, 0.1846], ["Sn", "2e", 0.4495, 0.25, 0.8005], ["Se", "2e", 0.0857, 0.25, 0.6723], ["Se", "2e", 0.3713, 0.25, 0.3446], ["Se", "2e", 0.7909, 0.25, 0.9845]], "relaxed_in": "r²SCAN+rVV10", "before_relaxation": {"source": "a calculated one from the Alexandria database", "space_group": "P2_1/m", "cell": {"a": 7.444, "b": 3.863, "c": 10.072, "beta": 91.8}, "sites": [["Hf", "2e", 0.0695, 0.25, 0.1752], ["Sn", "2e", 0.4506, 0.25, 0.8106], ["Se", "2e", 0.0849, 0.25, 0.6893], ["Se", "2e", 0.3668, 0.25, 0.3281], ["Se", "2e", 0.7893, 0.25, 0.9865]]}}, "notes_on_the_results": {"notes": ["With a gap as narrow as this crystal's, r²SCAN+rVV10 can put the wrong valley lowest, as it does in Ge.", "Through its 6 Se, Hf shares edges with 4 Hf and 5 Sn, and corners with 3 Sn. Through its 6 Se, Sn shares edges with 5 Hf and 4 Sn, and corners with 3 Hf.", "The strongest bonds, judged by their lengths, form layers, and the shortest contact between those is Se–Se at 3.83 Å.", "Another structure of this formula, one built by analogy with a form of HfSnS₃, in space group Pnma, lies 80 meV per atom below the crystal. That structure has a formation energy of −1.118 eV per atom and 26.8 Å³ per atom, and is listed with 20 atoms in its primitive cell. On its own mesh of k-points, that structure's gap is 1.1 eV in r²SCAN+rVV10.", "No moments survive from a start with parallel spins.", "The band gap is indirect, from a point near k = (0.5, 0.03, 0) to a point near k = (0.19, 0, −0.1). At their nearest, the two edges' k-points lie 0.28 Å⁻¹ apart. The least direct gap lies at a point near k = (0.4, 0, −0.07). Here k is in the reciprocal axes of the conventional cell.", "In r²SCAN+rVV10, a gap as narrow as this crystal's is often half the real one, or less."]}, "run_times": {"relaxation_and_ground_state": ["The learned potential PET-MAD, first guess at the structure, which DFT may not use (10 atoms): 18 s on 4 vCPUs (AMD EPYC).", "r²SCAN+rVV10 single point, 4 runs (10 atoms): from 7 s (48 k-points, light settings) to 30 s (48 k-points, spin-polarised, light settings) on 4 vCPUs, summing to 72 s.", "r²SCAN+rVV10 single point (10 atoms, 192 k-points): 7 s on 16 vCPUs (AMD EPYC).", "r²SCAN+rVV10 relaxation, 2 runs (10 atoms): 9 s (140 k-points, 2 steps) and 13 s (72 k-points, 10 steps) on 16 vCPUs (AMD EPYC).", "r²SCAN+rVV10 single point with band energies, 2 runs (10 atoms, 96 k-points): 7 s (bands at 40 k-points) and 8 s (bands at 153 k-points) on 16 vCPUs (AMD EPYC).", "r²SCAN+rVV10 single point with band energies, 2 runs (10 atoms, 96 k-points): 14 s (bands at 19 k-points) and 29 s (bands at 11 k-points) on 4 vCPUs.", "r²SCAN+rVV10+SOC single point with band energies (10 atoms, 48 k-points, bands at 17 k-points): 12 s on 16 vCPUs (AMD EPYC).", "Together these used 24 vCPU-minutes."]}}